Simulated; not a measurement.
{"formula": "C18H10Cl8CuF4N2S2", "space_group": "P-1", "property": "band gap", "method": {"name": "HSE06, without phonons or spin–orbit coupling", "program": "dft", "known_error": "In our tests on 44 magnetic insulators of 3d metals, HSE06 missed the measured gap, mostly an edge of absorption, by 0.7 eV on average, and was usually too wide."}, "notes": ["The least direct gap is taken within one spin.", "Excitations within a partly filled d shell can absorb light far below this gap.", "Coordinates of k are in the reciprocal axes of the conventional cell.", "The remaining notes are on the crystal's structure and ground state.", "r²SCAN binds monovalent Cu in halides too weakly against divalent Cu and the metal, by 0.3 to 0.5 eV for each Cu atom in our tests against measurement. So it makes the real CuCl, CuBr and CuI unstable, and halides with less Cu too stable.", "r²SCAN+rVV10 can choose the wrong magnetic order, or give one to a crystal that really has none."], "caution": "The crystal's structure or ground state is in some doubt; see the notes after the results.", "values": {"band_gap_eV": 3.24, "gap_type": "between opposite spins", "valence_top_at": "zone-boundary point k = (0, 0.5, −0.5)", "conduction_bottom_at": "zone-boundary point k = (−0.5, 0.5, 0.5)", "least_direct_gap_eV": 3.5, "least_direct_gap_at": "Γ", "sizes_of_the_largest_moments_within_atomic_spheres_μB": {"Cu": 0.66}}, "structure": {"cell": {"a": 7.287, "b": 8.85, "c": 10.854, "alpha": 101.07, "beta": 107.68, "gamma": 102.72}, "sites": [["N", "2i", 0.0659, 0.7957, 0.9539], ["H", "2i", 0.1622, 0.5871, 0.2374], ["H", "2i", 0.1344, 0.9474, 0.6443], ["H", "2i", 0.1859, 0.3965, 0.86], ["H", "2i", 0.3672, 0.8992, 0.0727], ["H", "2i", 0.4589, 0.6477, 0.0202], ["Cu", "1a", 0, 0, 0], ["C", "2i", 0.0412, 0.4823, 0.1684], ["C", "2i", 0.0795, 0.3363, 0.1317], ["C", "2i", 0.1536, 0.5098, 0.8861], ["C", "2i", 0.2043, 0.8739, 0.5925], ["C", "2i", 0.2547, 0.788, 1.0064], ["C", "2i", 0.3041, 0.647, 0.9756], ["C", "2i", 0.3603, 0.3491, 0.4546], ["C", "2i", 0.4112, 0.4205, 0.3609], ["C", "2i", 0.4476, 0.4272, 0.5912], ["S", "2i", 0.3236, 0.3117, 0.1894], ["Cl", "2i", 0.089, 0.8422, 0.4169], ["Cl", "2i", 0.166, 0.1001, 0.8736], ["Cl", "2i", 0.1654, 0.6882, 0.6344], ["Cl", "2i", 0.4643, 0.9772, 0.6491], ["F", "2i", 0.228, 0.2034, 0.4139], ["F", "2i", 0.3933, 0.3546, 0.6768]], "relaxed_in": "r²SCAN+rVV10", "starting_structure": "a measured one from the Crystallography Open Database"}, "ground_state": {"method": "r²SCAN+rVV10", "program": "dft", "energy_above_hull_meV_per_atom": 282, "band_gap_eV": 1.42, "magnetic_order": "ferromagnetic", "kind_of_order_is_decided_in_this_method": false}, "notes_on_the_results": {"notes": ["The valence top is in the majority spin, and the conduction bottom in the other.", "The remaining notes are on the crystal's structure and ground state.", "Its volume ends 6% smaller than in the measured structure from which it began. The calculation leaves out thermal and zero-point expansion.", "The magnetic order is undecided, since the lowest states are too close to rank with confidence. The spins lie 7.3 Å or more apart and hardly couple, so they would be paramagnetic at all but the lowest temperatures.", "The gap depends on the order: in r²SCAN+rVV10 and on the same k-points, another state, with opposed spins and no net moment, has a gap that is 0.08 eV wider."]}, "run_times": {"this_property": ["HSE06 single point with band energies (45 atoms, 12 k-points, bands at 6 k-points, spin-polarised): 52 s on 32 vCPUs (AMD EPYC)."]}}